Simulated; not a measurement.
{"formula": "Cd2UO5", "space_group": "C2/c", "property": "Seebeck coefficient against doping and temperature", "of": {"carriers": "holes"}, "method": {"name": "Boltzmann equation at a constant relaxation time, on HSE06's bands with spin–orbit coupling, as our own script fitted them to its levels and r²SCAN's", "program": "The DFT code and BoltzTraP2 26.3.1", "known_error": "In our only tests with gaps over 1 eV in r²SCAN, on three oxides and TiCoSb, whose gaps reach 2.2 eV, it fell short of all 14 measured coefficients, typically by a third."}, "notes": ["BoltzTraP2 interpolated the bands from 107 k-points that symmetry leaves distinct, and misses further points near the edges by about 1 meV.", "Each mass is that of one parabolic band with as many holes and the same conductivity or Seebeck coefficient.", "The values without an axis are for grains of all orientations side by side. In so low a symmetry the axes are the conductivity's principal ones, which are found anew at each doping and temperature.", "While one sign of carrier conducts, the coefficient depends on how the relaxation time changes with energy, and not on its length. The second set of values has scattering in proportion to the density of states, which in doped crystals missed measurements by more, nearly always falling short, and sometimes had the wrong sign.", "Doping only moves the Fermi level in the static crystal's bands, which is crude at 10²¹ per cm³. Phonon drag and polarons are left out, and whether the crystal can be so doped or so heated isn't calculated.", "The remaining notes are on the crystal's structure and ground state.", "Where empty 5f levels set the gap, that in r²SCAN can be far narrower than a hybrid functional's, and we haven't tested it against measurement.", "With spin–orbit coupling a gap in r²SCAN is usually too narrow, so it needn't be nearer the real one than the gap without."], "caution": "Some of these results are doubtful; see the notes after them.", "structure": {"cell": {"a": 11.642, "b": 5.368, "c": 8.045, "beta": 111.25}, "sites": [["Cd", "8f", 0.1503, 0.4813, 0.2776], ["U", "4a", 0, 0, 0], ["O", "4e", 0, 0.1943, 0.25], ["O", "8f", 0.0906, 0.2954, 0.9681], ["O", "8f", 0.1656, 0.1723, 0.6377]], "relaxed_in": "r²SCAN", "starting_structure": "a calculated one from the Materials Project"}, "values": {"net_doping_per_cm3": [1e+18, 1e+19, 1e+20, 1e+21], "seebeck_coefficient_microvolt_per_K": {"300 K": [691, 493, 296, 104], "600 K": [747, 549, 351, 152], "900 K": [787, 588, 390, 193]}, "seebeck_coefficient_with_scattering_by_density_of_states_microvolt_per_K": {"300 K": [645, 447, 252, 79], "600 K": [718, 520, 322, 126], "900 K": [759, 561, 362, 165]}, "seebeck_coefficient_by_axis_microvolt_per_K": {"best conducting": {"300 K": [703, 505, 308, 114], "600 K": [748, 549, 350, 147], "900 K": [773, 574, 376, 174]}, "second": {"300 K": [684, 486, 288, 91], "600 K": [748, 550, 352, 158], "900 K": [803, 604, 407, 215]}, "third": {"300 K": [654, 456, 258, 73], "600 K": [746, 548, 351, 170], "900 K": [825, 627, 430, 246]}}, "conductivity_over_relaxation_time_1e18_per_ohm_m_s": {"300 K": [0.007, 0.07, 0.69, 5.6], "600 K": [0.0044, 0.044, 0.44, 3.7], "900 K": [0.003, 0.03, 0.3, 2.6]}, "conductivity_over_relaxation_time_by_axis_1e18_per_ohm_m_s": {"best conducting": {"300 K": [0.013, 0.13, 1.3, 11], "600 K": [0.0088, 0.087, 0.86, 7.4], "900 K": [0.0058, 0.058, 0.57, 4.9]}, "second": {"300 K": [0.0047, 0.047, 0.46, 3.6], "600 K": [0.0029, 0.029, 0.28, 2.4], "900 K": [0.002, 0.02, 0.2, 1.8]}, "third": {"300 K": [0.0033, 0.033, 0.31, 1.9], "600 K": [0.0017, 0.017, 0.17, 1.3], "900 K": [0.0013, 0.013, 0.13, 1.1]}}, "fermi_level_below_the_valence_band_top_eV": {"300 K": [-0.15, -0.09, -0.03, 0.05], "600 K": [-0.36, -0.24, -0.12, 0.01], "900 K": [-0.59, -0.41, -0.23, -0.04]}, "conductivity_mass_in_electron_masses": {"300 K": [4.0, 4.0, 4.1, 5.0], "600 K": [6.3, 6.3, 6.5, 7.6], "900 K": [9.3, 9.3, 9.5, 11]}, "seebeck_mass_in_electron_masses": {"300 K": [4.6, 4.6, 4.6, 3.8], "600 K": [3.6, 3.6, 3.5, 3.1], "900 K": [3.2, 3.2, 3.2, 3.0]}, "highest_power_factor_over_relaxation_time_1e10_W_per_m_K2_s": {"300 K": 8.3, "600 K": 9.2, "900 K": 9.8}, "doping_at_that_power_factor_per_cm3": {"300 K": 4e+20, "600 K": 6e+20, "900 K": 1e+21}, "seebeck_coefficient_at_that_power_factor_microvolt_per_K": {"300 K": 183, "600 K": 195, "900 K": 193}, "gap_of_these_bands_eV": 3.62}, "ground_state": {"method": "r²SCAN", "program": "dft", "energy_above_hull_meV_per_atom": 22, "magnetic_order": "none"}, "notes_on_the_results": {"notes": ["The bands are r²SCAN's, corrected by a fit to HSE06's own levels at 38 k-points. Near the edges the fit misses a point that is left out of it by about 2 meV, on average.", "The bands have a gap of 3.62 eV, against a gap of 1.98 eV in r²SCAN with spin–orbit coupling. HSE06 places f bands only roughly, so these results would be unreliable if the narrow f bands of U lay near a band edge, which this calculation doesn't tell.", "Within 0.3 eV of their top, the valence bands have maxima at the zone-boundary point k = (0.5, 0.5, 0) (2 valleys) and at a point near k = (0.99, 0.42, −0.5) (2 valleys, 0.22 eV lower). Here k is in the reciprocal axes of the conventional cell. Valleys with a barrier of under 15 meV between them count as one.", "The highest power factor is sought among the dopings of 10¹⁷ to 10²¹ per cm³ that give the coefficient the carriers' own sign, and leave the Fermi level within 0.5 eV of the gap. At 900 K it is still rising at one of those limits."]}, "run_times": {"this_property": ["r²SCAN+SOC single point with band energies, 4 runs (16 atoms, 45 k-points): from 19 s (bands at 58 k-points) to 46 s (bands at 80 k-points) on 16 vCPUs, summing to 1.9 min.", "Gaussian-process model of a hybrid's correction to the bands, 3 runs: 1 to 2 s each on 4 vCPUs (AMD EPYC), summing to 5 s.", "HSE06+SOC single point with band energies, 3 runs (16 atoms, 18 k-points, light settings): from 5.8 min to 13 min (both of those: bands at 9 k-points) on 16 vCPUs, summing to 26 min.", "BoltzTraP2, band interpolation and Boltzmann transport (16 atoms, 17 bands, 107 irreducible k-points): 6 s on 4 vCPUs (AMD EPYC).", "BoltzTraP2, band interpolation and search for valleys (16 atoms, 17 bands, 107 irreducible k-points): 3 s on 4 vCPUs (AMD EPYC).", "Together these used 7.5 vCPU-hours."]}}